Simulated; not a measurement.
{"formula": "InGaN2", "space_group": "I-42d", "property": "point defect", "of": {"defect": "Mg on Ga's site"}, "method": {"name": "r²SCAN supercell at one k-point, searched from several starting structures in PBEsol, relaxed in VASP, given its energies by single points in our DFT code, corrected for its size, and set against HSE06's band edges", "program": "VASP 6.6.1 for the supercells' structures, with our DFT code for their energies, our DFT code for the band edges and the permittivity, and pydefect 0.10.1 for the correction", "known_error": "Twenty-four acceptors' levels were 0.26 eV from measured ones on average, and mostly too deep; formation energies were 0.5 eV off for Schottky and Frenkel pairs, nearly all in halides, and a like calculation of neutral oxygen vacancies was 0.8 eV off. All those tests but the oxygen vacancies' had VASP's energies for the supercells, and not our DFT code's. The cells weren't relaxed again in our DFT code, which would usually change the energies only slightly."}, "notes": ["Charges from +1 to −1 were calculated, in a supercell of 64 atoms whose images lie 9.5 Å apart. There, at one mean-value k-point, away from Γ, VASP relaxed nine defect structures with PBEsol, and then, with r²SCAN, the best at each charge that the defect held. A relaxation stops, often at its first step in the second functional, once it is predicted to gain under 4 meV more in the first or 8 meV in the second, and that gain is counted. One that runs out of steps may have up to 50 meV left. The size correction (after Kumagai and Oba) uses a static permittivity of 12.0 to 12.3 by axis.", "Only the nearest neighbours are listed, so longer bonds may be left out."], "caution": "Some of these results are doubtful; see the notes after them.", "structure": {"cell": {"a": 4.771, "c": 9.364}, "sites": [["In", "4a", 0, 0, 0], ["Ga", "4b", 0, 0, 0.5], ["N", "8d", 0.2863, 0.25, 0.125]], "relaxed_in": "r²SCAN", "starting_structure": "a calculated one from the Alexandria database"}, "values": {"host_band_gap_eV": 1.5, "stable_charges": null, "transition_levels": [{"charges": "0/-1", "above_valence_band_eV": null, "below_conduction_band_eV": null}], "formation_energy_with_fermi_level_at_valence_band_top_eV": {"0": 1.99, "-1": 2.03}, "formation_energy_with_fermi_level_in_mid_gap_eV": 1.28, "growth_for_these_energies": {"chemical_potentials_from_elements_at_0_K_eV": {"Mg": -1.4, "Ga": -1.11}, "in_equilibrium_with": ["the phases into which the crystal would decompose, in its place", "elemental In", "solid GaN from the Materials Project", "solid InN from the Materials Project", "solid Mg₃N₂ from the Materials Project"]}}, "ground_state": {"method": "r²SCAN", "program": "our DFT code", "energy_above_hull_meV_per_atom": 33, "magnetic_order": "none"}, "notes_on_the_results": {"notes": ["Aligned by the mean electrostatic potential, HSE06's valence-band top lies 0.52 eV below r²SCAN's, and its conduction-band bottom 0.20 eV above r²SCAN's, whose gap is 0.78 eV with the supercell's settings. Unless it is said below, a deep level stays put while those edges move, so its depth changes by that edge's shift.", "The formation energies and levels are from single points in our DFT code with r²SCAN, at the same k-point, on the structures that VASP relaxed: the perfect cell's and the defect's at charges of +1 and −1. The elements' energies are our DFT code's too, as the chemical potentials are. The structures, the spins, the orbitals that decide which states count and the band masses are VASP's. So are r²SCAN's own gap and band edges above.", "At a charge of −1, it has 4 N at 2.04 Å, where Ga had 4 N at 1.96 Å.", "By these energies the crystal can't form from N₂ at 1000 K and 1 bar (−1.03 eV for N), so, of the growths that its competing phases allow, the one that needs the least of that gas is taken, whether or not it is the best. These energies put the crystal 33 meV per atom above its competing phases of other formulas, so it is taken as level with them, which narrows the chemical potentials' range or fixes them.", "With two or more holes, this defect may have a lower structure than the search found, since the atoms around it can then bond or move in more ways than were tried. So the values that this is likeliest to change aren't given, and the others are for the structures that were found.", "The remaining notes are on the crystal's structure and ground state.", "At its size, the gap in r²SCAN is typically 20 to 40% too narrow, by our tests, and can be under half the real one."]}, "run_times": {"this_property": ["Our DFT code, r²SCAN single point, 4 runs: from 7 s (8 atoms, 5×5×5 k-mesh) to 56 s (64 atoms, 1 k-point, charged cell) on 4 vCPUs, summing to 2.6 min.", "Our DFT code, HSE06 single point (8 atoms, 147 k-points): 8.5 min on 16 vCPUs (AMD EPYC).", "Our DFT code, r²SCAN single point with band energies (8 atoms, 6×6×6 k-mesh, bands at 4 k-points): 8 s on 4 vCPUs (AMD EPYC).", "Our DFT code, r²SCAN DFPT Γ-point phonons, permittivity and Born charges with their ground state (8 atoms, 400 k-points, further k-points of its own for the field's response): 30 s on 16 vCPUs (AMD EPYC).", "pydefect, finite-size charge corrections, 9 runs: 2 to 3 s each on 4 vCPUs (AMD EPYC), summing to 21 s.", "Its runs, timed or not, include those on the perfect crystal, and any on an element, but not those behind its hull of competing phases."]}}